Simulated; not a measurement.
{"formula": "Rb4Y3NpS8", "space_group": "R-3m", "property": "magnetic ground state among collinear orders", "method": {"name": "r²SCAN+rVV10", "program": "dft", "known_error": "On compounds of Ce, Yb and the actinides in our tests, it told rightly whether a magnet has a net moment or is an antiferromagnet in 29 of 41, and gave moments to 30 of 43 that have no magnetic order."}, "notes": ["The moments are spins alone, and a site's is that within a sphere whose radius is about 0.4 of its atom's shortest bond.", "The values with spin–orbit coupling rest on a further run, with no atom moved and the spins started along c. All the others leave it out. A small change in an actinide's spin doesn't show that the coupling matters little.", "A partly filled 5f shell has several states in r²SCAN, and a calculation can end in one that is up to 0.1 eV per atom above the lowest, with another gap and another ranking of the magnetic orders.", "The moments on neptunium are the spins alone, without the orbital moment, which opposes the spin and is usually as large or larger. The real moments on neptunium, and their order, may be quite different, or they may vanish.", "r²SCAN puts the filled 5f levels of neptunium too high and the empty ones too low, so the real gap may be much wider than r²SCAN's.", "With spin–orbit coupling a gap in r²SCAN+rVV10 is usually too narrow, so it needn't be nearer the real one than the gap without."], "caution": "Some of these results are doubtful; see the notes after them.", "values": {"magnetic_order": "ferromagnetic", "kind_of_order_is_decided_in_this_method": false, "net_moment_μB_per_formula_unit": 4.0, "magnetisation_T": 0.11, "site_moments_μB": {"Np": 3.62}, "with_spin_orbit": {"sizes_of_spin_moments_μB": {"Np": 3.48}, "net_spin_moment_μB_per_formula_unit": 3.88}, "without_it_on_the_same_k_points": {"sizes_of_spin_moments_μB": {"Np": 3.62}, "net_spin_moment_μB_per_formula_unit": 4.0}, "list_of_orders": null}, "structure": {"cell": {"a": 8.16, "c": 22.809}, "sites": [["Rb", "3a", 0, 0, 0], ["Rb", "9e", 0.5, 0, 0], ["Y", "9d", 0.5, 0, 0.5], ["Np", "3b", 0, 0, 0.5], ["S", "6c", 0, 0, 0.2312], ["S", "18h", 0.1637, 0.8363, 0.1018]], "relaxed_in": "r²SCAN+rVV10", "starting_structure": "a calculated one from the Alexandria database"}, "ground_state": {"method": "r²SCAN+rVV10", "program": "dft", "energy_above_hull_meV_per_atom": 2}, "notes_on_the_results": {"notes": ["The magnetic order is undecided, since the lowest states are too close to rank with confidence. One of them has opposed spins and no net moment, and the values are for another.", "This is the lowest state found from five collinear starts. With the full k-points, and relaxed only where that promised a gain, the best other state lies within 0.1 meV per Np of it. The gap depends on the order: in r²SCAN+rVV10 and on the same k-points, another state, with opposed spins and no net moment, has a gap that is 0.09 eV wider.", "The runs that ranked the magnetic orders may have filled the f orbitals differently, so the energies of the first, rougher runs aren't listed.", "A run with spin–orbit coupling can settle in several states, so it was started both afresh and from the saved density of a run without the coupling. The start from the density gives the values with the coupling, since it ended 55 meV per Np atom below the fresh start, which had a gap of 0.69 eV. These starts can't rule out a still lower state. Each run that read the density was on the DFT code, and its time includes a repeat of the run that saved it."]}}